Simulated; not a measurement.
{"formula": "LaMgGa", "space_group": "Pnma", "property": "relaxed structure and formation energy", "method": {"name": "r²SCAN", "program": "dft", "known_error": "On alloys and other crystals with few anions or none in our tests, it missed measured formation enthalpies by 0.05 eV per atom and volumes by 1.5% on average. Its competing phases and elements may have used any of our builds. Put on one zero, their energies agreed within 0.13 meV per atom in nine of ten, but about one magnetic run in fifty ended in another state."}, "notes": ["A learned potential took the relaxation's first steps, and DFT finished it. No distortion of lower symmetry was looked for, except any that an order of spins or orbitals brings, so the crystal may be unstable against one.", "The hull is built from a list of measured and predicted phases of these elements, in the same method. Most of those were relaxed by a learned potential and then loosely by DFT, which in a few left the potential's cell as it was.", "The states at the Fermi level are averaged over about 0.1 eV.", "The formation energy is relative to double hcp La, hcp Mg and α-Ga."], "structure": {"cell": {"a": 6.504, "b": 5.177, "c": 9.105}, "sites": [["La", "4c", 0.2334, 0.25, 0.0821], ["Mg", "4c", 0.0042, 0.25, 0.7334], ["Ga", "4c", 0.2255, 0.25, 0.4137]], "relaxed_in": "r²SCAN", "before_relaxation": {"source": "a calculated one from the Open Quantum Materials Database", "space_group": "Pnma", "cell": {"a": 6.475, "b": 5.142, "c": 9.188}, "sites": [["La", "4c", 0.2202, 0.25, 0.0801], ["Mg", "4c", 0.0111, 0.25, 0.724], ["Ga", "4c", 0.2094, 0.25, 0.4106]]}}, "values": {"formation_energy_eV_per_atom": -0.486, "energy_above_hull_meV_per_atom": 62, "cohesive_energy_eV_per_atom": 3.31, "band_gap_eV": 0.0, "states_at_fermi_level_per_eV_per_atom": 0.24, "unenhanced_sommerfeld_coefficient_mJ_per_K2_per_mol_of_atoms": 0.57, "density_g_per_cm3": 5.05, "volume_Å3_per_atom": 25.55, "magnetic_order": "none", "dimensions_of_bonding": 3, "is_polar": false, "nearest_neighbours_Å": {"La–Ga": 3.02, "Mg–Ga": 3.25}, "neighbours": {"La": "5 Ga (3 at 3.02, 1 at 3.20 and 1 at 3.30 Å) and 6 Mg at 3.37 to 3.51 Å", "Mg": "3 Ga (1 at 3.25 and 2 at 3.27 Å), 2 Mg at 3.27 Å and 6 La at 3.37 to 3.51 Å", "Ga": "5 La (3 at 3.02, 1 at 3.20 and 1 at 3.30 Å) and 3 Mg (1 at 3.25 and 2 at 3.27 Å)"}, "lowest_mixture_of_other_formulas": [{"formula": "La3Mg4Ga4", "space_group": "Immm", "share_of_atoms": 0.524, "formation_energy_eV_per_atom": -0.528, "structure_is_from": "Alexandria"}, {"formula": "LaGa", "space_group": "Cmcm", "share_of_atoms": 0.286, "formation_energy_eV_per_atom": -0.69, "structure_is_from": "the Materials Project"}, {"formula": "LaMg3", "space_group": "Fm-3m", "share_of_atoms": 0.191, "formation_energy_eV_per_atom": -0.152, "structure_is_from": "the Materials Project"}], "energy_above_that_mixture_meV_per_atom": 17}, "measured": ["Measured on LaMgGa (P-62m): volume 25.56 Å³/atom (diffraction)."], "notes_on_the_results": {"notes": ["The crystal lies 62 meV per atom above another structure of this formula, a measured one (COD 7222781) in space group P-62m. That structure has a formation energy of −0.548 eV per atom and 25.6 Å³ per atom, and is listed with 9 atoms in its primitive cell. On its own mesh of k-points, that structure's gap is zero in r²SCAN.", "No lower state came from starting with parallel spins.", "Its electrons could fill whole bands, but these overlap the next by at least 0.73 eV."]}, "run_times": {"relaxation_and_ground_state": ["The learned potential PET-MAD, first guess at the structure, which DFT may not use (12 atoms): 15 s on 4 vCPUs (Intel Xeon).", "r²SCAN single point, 5 runs (12 atoms): from 27 s (120 k-points, light settings) to 56 s (280 k-points) on 4 vCPUs (Intel Xeon), summing to 3.0 min.", "r²SCAN relaxation (12 atoms, 120 k-points, 6 steps): 25 s on 16 vCPUs (Intel Xeon).", "r²SCAN single point with band energies (12 atoms, 160 k-points, bands at 150 k-points): 13 s on 16 vCPUs (Intel Xeon).", "Together these used 23 vCPU-minutes."]}}